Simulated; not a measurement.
{"title": "Later ligand exchange, on Si(100)-(2×1), with one OH and one H on each dimer, and every OH on the same side of the row: first Sn(NMe₂)₄ binds at O–H and loses NMe₂ as HNMe₂; and in this step the grafted group loses NMe₂ as HNMe₂ to another O–H", "sort": "later ligand exchange", "process": "Steps of this sort occur in a precursor's half-cycle of atomic layer deposition. These molecules and this surface are one of many combinations that were calculated for comparison, and need not be a working process.", "equation": "O–H* + O–Sn(NMe₂)₃* → (O)₂Sn(NMe₂)₂* + HNMe₂", "notation": "A star marks what is bound to the surface. The atoms before a grafted atom count the surface's hydrogens that its ligands have taken, and it may be bonded to more. NMe₂ is dimethylamido.", "surface": "Si(100)-(2×1), with one OH and one H on each dimer, and every OH on the same side of the row, carrying the product of O–H* + Sn(NMe₂)₄ → O–Sn(NMe₂)₃* + HNMe₂. Its Sn atom is bonded to one O of the face's own", "molecules": ["Sn(NMe₂)₄, tetrakis(dimethylamido)tin (TDMASn)", "HNMe₂, dimethylamine"], "series": [{"series": "on several surfaces: first Sn(NMe₂)₄ binds at X–H and loses NMe₂ as HNMe₂; and in this step the grafted group loses NMe₂ as HNMe₂ to another X–H", "what_changes": "the surface", "here": "Si(100)-(2×1), with one OH and one H on each dimer, and every OH on the same side of the row"}, {"series": "on Si(100)-(2×1), with one OH and one H on each dimer, and every OH on the same side of the row: first M(NMe₂)₄ binds at O–H and loses NMe₂ as HNMe₂; and in this step the grafted group loses NMe₂ as HNMe₂ to another O–H", "what_changes": "the central atom M", "here": "Sn"}, {"series": "on Si(100)-(2×1), with one OH and one H on each dimer, and every OH on the same side of the row: Sn(NMe₂)₄ loses one NMe₂ after another, the first as it arrives from the gas", "what_changes": "the number of ligands already lost", "here": 1}], "method": {"slab": "The slab was cut from the bulk crystal, with 7 atomic layers and an H-capped back. The lowest 2 layers and their H are held. The best arrangements from annealing with the learned potential PET-MAD-S were at most 0.01 eV lower in DFT. The cell has r²SCAN+rVV10's own lattice constants. For this record DFT relaxed all but the 32 held atoms of the slab's 111 (SnSi₅₆C₆H₄₁N₃O₄), in a periodic cell of 10.87 by 10.87 Å at 90° (1.18 nm²) that is 27.5 Å high. Any DFT that went into making the slab beforehand, as for its lattice constants, was done in our DFT code, another plane-wave PAW code.", "dft": "Plane-wave PAW DFT in VASP 6.6.1, with a cutoff of 500 eV, a 2×2 mesh of k-points shifted from Γ by 0.5 and 0.5 of a step, Gaussian smearing of 0.01 eV and a dipole correction. Each gas is one molecule in a box, at the same cutoff. The PAW datasets are VASP's C_GW_new, H_GW, N_GW_new, O_GW_new, Si and Sn_d, whose projectors are applied in real space on slabs. Structures were converged on r²SCAN+rVV10's own forces, to 0.03 eV/Å unless a doubt says otherwise, by our optimiser, in which a learned potential only chooses the next point. Each energy is then a single point from a fresh start, with its total moment held at a whole number. Where a closed shell on a slab had orbitals that polarise easily, or a narrow gap, a start with opposed moments was tried too, and a triplet if that won, if the gap was narrow or, in r²SCAN+rVV10, if one atom had filled and empty levels close together. A molecule with a small gap was tried at other total moments. Other methods began from r²SCAN+rVV10's moments, and on a slab kept an open shell's total. The lowest state is given, and that search can miss a lower one. The values in HSE06-D3(BJ), rev-vdW-DF2 and RPBE are such single points on r²SCAN+rVV10's structures, and not those methods' own minima or saddles. RPBE has no dispersion term, so can put a state that dispersion binds, as it does a large adsorbed molecule, far too high. Short launches in RPBE start each run, seed its spins, and print the charges of r²SCAN+rVV10's orbitals, which they then hold still. Their energies and forces, of which VASP can warn, aren't used.", "search": "Paths were searched with the potential PET-MAD (PET-MAD-S 1.6, learned from r²SCAN without spin), with D3(BJ) added. From 6 choices of reacting atoms it relaxed 286 poses with the bonds half made, tried to climb from 33 of them to saddles, and drove the bonds from 20 other starts, and found 48 paths, repeats included. A second learned potential made 176 further searches for saddles. 8 of the lowest paths were then tried in DFT. The record gives one that runs downhill from the gas if there is one, and otherwise the lowest, preferring those without side reactions. Each saddle has a negative curvature in DFT, and was followed down on both sides. A lower path, or another reaction altogether, may exist.", "clusters": "A value “on a cluster” is the slab's in HSE06-D3(BJ), plus the named method's less HSE06-D3(BJ)'s on C2H15N3O2SiSn, which is cut from each structure around the reacting atoms, with H on its 8 cut bonds. A gas is its own cluster. Those runs are PySCF's, all-electron and scalar-relativistic (X2C), with density fitting and no counterpoise correction. The functionals are in x2c-TZVPPall with added diffuse functions, and the VV10 and rVV10 terms are evaluated on densities that were converged without them. CCSD(T) is on restricted Hartree–Fock orbitals in x2c-TZVPPall, with a frozen core, and without the empty natural orbitals that MP2 and HSE06 hardly fill. MP2 adds those orbitals and the step to x2c-QZVPPall with diffuse functions, without extrapolating. Whatever the cluster leaves out, such as most of a molecule's binding by dispersion, stays the hybrid's. As a test of the cut, the change from r²SCAN+rVV10 to HSE06-D3(BJ) in the barrier differs by 0.05 eV between cluster and slab, or 17% of that value. In six other cases, ωB97M-V's values on a cluster lay a mean 0.07 eV (6%) from its values on the whole slab in our DFT code, mostly binding more, and 0.19 eV (25%) for one adsorption.", "zero_point_terms": "They are harmonic, from the vibrations of 16 atoms at and around the reacting bonds, with all the others held. Each is for r²SCAN+rVV10's own states, and needn't suit a method whose value is between others. DFT's are from central differences of 0.03 Å, which soften the turning of an X–H, so that a free H₂'s or HF's reads up to about 200i cm⁻¹. "}, "known_errors": ["This sort of step missed our check against measurements. Against 4 measured apparent activation energies, of silanes with silica's OH and of water with Al–CH₃, with zero-point terms added, r²SCAN+rVV10 was off by 0.27 eV on average (31% of their mean size), and too low in 2. On the same structures the error was 0.26 eV (30%) in HSE06-D3(BJ), 0.28 eV (33%) in rev-vdW-DF2, 0.48 eV (56%) in RPBE. Of 5 differences over 0.3 eV between those cases, r²SCAN+rVV10 had the right sign in 3, and was off by 0.45 eV (55%) on average. One reference was measured in supercritical CO₂, and one is our slope through two measured rates. No barrier of a metal precursor, or on a nitride, was checked. As a rough test of energies, one molecule's ligand exchanges in r²SCAN+rVV10 released this share of a whole cycle's measured heat, which includes the film's condensation: 72% for Al₂O₃. These checks, and any counts of repeated searches, are from calculations in our DFT code, another code. On our DFT code's structures for 81 cases, VASP's barriers and energies differed from that code's by a mean 0.016 eV in r²SCAN+rVV10 (1.4% of their mean size), by 0.009 eV or less in HSE06-D3(BJ) and RPBE (under 1%), and by 0.031 eV in rev-vdW-DF2 (3%). In the 38 quickest of 64 cases that were repeated whole, r²SCAN+rVV10's values differed by a median 0.013 eV (1%). But three of those searches ended with another path or site, and had values up to fourfold, or 1.5 eV, apart.", "In 97 random steps of this kind, searched with one potential, a second search with twice the tries found a path more than 0.1 eV lower, or one with no barrier, in 16, where barriers averaged 0.9 eV. Three slower ones hadn't ended, and neither search can find a mechanism that wasn't among its routes.", "In our DFT code, a finer k-mesh moved barriers and reaction energies by under 0.01 eV on average (under 1%), and by 0.17 eV at most.", "Energies are electronic ones, extrapolated to no smearing, with no zero-point, thermal or entropy terms and no spin–orbit coupling. They hold for this slab and coverage, and the slab's size wasn't varied for this case."], "doubts": ["Some of these results are doubtful; see the notes after them."], "reacting_bonds": {"site_and_mechanism": "at an OH bonded to one Si, with that group's own hydrogen", "bonds_to_form": ["H83–N104", "Sn84–O82"], "bonds_to_break": ["O82–H83"], "bonds_free_to_break_or_stay": ["Sn84–N104"]}, "outcome": "One saddle was found on the path. The path's largest rise is from the path's end to the products apart.", "values": [{"quantity": "barrier", "definition": "The energy of the saddle less that of the surface before the step. The path itself starts 0.04 eV above the latter, and no barrier between those two was calculated.", "eV": {"r²SCAN+rVV10": 0.33, "CCSD(T) on a cluster": 0.36, "HSE06-D3(BJ)": 0.37, "rev-vdW-DF2": 0.3, "RPBE": 0.36, "ωB97M-V on a cluster": 0.34}, "agreement": "The slab's 3 methods with dispersion span 0.07 eV, or 21% of r²SCAN+rVV10's value.", "zero_point_term_to_add_eV": {"r²SCAN+rVV10": 0.0}}, {"quantity": "reverse barrier", "definition": "The energy of the saddle less that of the path's end.", "eV": {"r²SCAN+rVV10": 0.6, "CCSD(T) on a cluster": 0.63, "HSE06-D3(BJ)": 0.51, "rev-vdW-DF2": 0.48, "RPBE": 0.37, "ωB97M-V on a cluster": 0.63}, "agreement": "The slab's 3 methods with dispersion span 0.12 eV, or 20% of r²SCAN+rVV10's value.", "zero_point_term_to_add_eV": {"r²SCAN+rVV10": -0.1}}, {"quantity": "largest rise", "definition": "Each method's own largest rise from one state to a later one, between the reactants and the products, among the states that it calculated. In r²SCAN+rVV10 it's from the path's end to the products apart.", "eV": {"r²SCAN+rVV10": 0.64, "CCSD(T) on a cluster": 0.53, "HSE06-D3(BJ)": 0.5, "rev-vdW-DF2": 0.54, "RPBE": 0.36, "ωB97M-V on a cluster": 0.56}, "agreement": "The slab's 3 methods with dispersion span 0.14 eV, or 22% of r²SCAN+rVV10's value.", "zero_point_term_to_add_eV": {"r²SCAN+rVV10": -0.09}}, {"quantity": "reaction energy", "definition": "The energy of the products apart less that of the surface before the step. It's negative where the step releases energy. The surface after was relaxed from this path's end, and may not be in its lowest form.", "eV": {"r²SCAN+rVV10": 0.37, "CCSD(T) on a cluster": 0.27, "HSE06-D3(BJ)": 0.35, "rev-vdW-DF2": 0.36, "RPBE": -0.37, "ωB97M-V on a cluster": 0.27}, "agreement": "The slab's 3 methods with dispersion agree on the sign, and span 0.02 eV, or 5% of r²SCAN+rVV10's value. RPBE, without dispersion, has the opposite sign to r²SCAN+rVV10.", "zero_point_term_to_add_eV": {"r²SCAN+rVV10": 0.01}}, {"quantity": "reaction energy before anything leaves", "definition": "The energy of the path's end less that of the surface before the step.", "eV": {"r²SCAN+rVV10": -0.27, "CCSD(T) on a cluster": -0.27, "HSE06-D3(BJ)": -0.14, "rev-vdW-DF2": -0.18, "RPBE": 0.0, "ωB97M-V on a cluster": -0.29}, "agreement": "The slab's 3 methods with dispersion agree on the sign, and span 0.13 eV, or 48% of r²SCAN+rVV10's value.", "zero_point_term_to_add_eV": {"r²SCAN+rVV10": 0.1}}, {"quantity": "desorption energy of what leaves", "definition": "The energy of the products apart less that of the path's end. It includes the surface's relaxation afterwards, and no barrier to it was searched for.", "eV": {"r²SCAN+rVV10": 0.64, "CCSD(T) on a cluster": 0.53, "HSE06-D3(BJ)": 0.5, "rev-vdW-DF2": 0.54, "RPBE": -0.37, "ωB97M-V on a cluster": 0.56}, "agreement": "The slab's 3 methods with dispersion agree on the sign, and span 0.14 eV, or 22% of r²SCAN+rVV10's value. RPBE, without dispersion, has the opposite sign to r²SCAN+rVV10.", "zero_point_term_to_add_eV": {"r²SCAN+rVV10": -0.09}}], "rate_constants": {"about": "log₁₀ of rates in s⁻¹ over one saddle at one site, by harmonic transition-state theory. Each takes its method's energies, and r²SCAN+rVV10's quantum vibrations of the atoms that the zero-point terms cover, with those under 50 cm⁻¹ raised to that. The spread is that of the methods with dispersion. It isn't the whole error, since tunnelling, other paths, anharmonic motion and the other atoms' entropy are left out. None is given where a barrier is too low for the theory, or from a molecule that the method binds by under 3kT. They haven't been checked against measurements, and aren't rates of growth or etching.", "tables": [{"of": "From the surface before the step over the saddle. Another stretch of the step rises by more than this barrier, so the whole step can be slower.", "rates": [{"celsius": 100, "log10_per_second": {"r²SCAN+rVV10": 8.0, "CCSD(T) on a cluster": 7.5, "HSE06-D3(BJ)": 7.4, "rev-vdW-DF2": 8.3, "RPBE": 7.5, "ωB97M-V on a cluster": 7.8}, "spread_in_decades": 0.9}, {"celsius": 200, "log10_per_second": {"r²SCAN+rVV10": 8.9, "CCSD(T) on a cluster": 8.6, "HSE06-D3(BJ)": 8.5, "rev-vdW-DF2": 9.1, "RPBE": 8.5, "ωB97M-V on a cluster": 8.8}, "spread_in_decades": 0.6}, {"celsius": 300, "log10_per_second": {"r²SCAN+rVV10": 9.5, "CCSD(T) on a cluster": 9.2, "HSE06-D3(BJ)": 9.1, "rev-vdW-DF2": 9.7, "RPBE": 9.2, "ωB97M-V on a cluster": 9.4}, "spread_in_decades": 0.6}, {"celsius": 400, "log10_per_second": {"r²SCAN+rVV10": 9.9, "CCSD(T) on a cluster": 9.7, "HSE06-D3(BJ)": 9.6, "rev-vdW-DF2": 10.1, "RPBE": 9.7, "ωB97M-V on a cluster": 9.8}, "spread_in_decades": 0.5}]}, {"of": "Backwards from the path's end over the saddle. The molecule can desorb instead, so this doesn't rank gases by how readily they react.", "rates": [{"celsius": 100, "log10_per_second": {"r²SCAN+rVV10": 6.2, "CCSD(T) on a cluster": 5.8, "HSE06-D3(BJ)": 7.4, "rev-vdW-DF2": 7.7, "RPBE": null, "ωB97M-V on a cluster": 5.8}, "spread_in_decades": 1.9}, {"celsius": 200, "log10_per_second": {"r²SCAN+rVV10": 7.7, "CCSD(T) on a cluster": 7.4, "HSE06-D3(BJ)": 8.6, "rev-vdW-DF2": 8.9, "RPBE": null, "ωB97M-V on a cluster": 7.3}, "spread_in_decades": 1.6}, {"celsius": 300, "log10_per_second": {"r²SCAN+rVV10": 8.6, "CCSD(T) on a cluster": 8.4, "HSE06-D3(BJ)": 9.4, "rev-vdW-DF2": 9.6, "RPBE": null, "ωB97M-V on a cluster": 8.4}, "spread_in_decades": 1.2}, {"celsius": 400, "log10_per_second": {"r²SCAN+rVV10": 9.3, "CCSD(T) on a cluster": 9.1, "HSE06-D3(BJ)": 9.9, "rev-vdW-DF2": 10.2, "RPBE": null, "ωB97M-V on a cluster": 9.1}, "spread_in_decades": 1.1}]}]}, "notes": ["A separate search over sites and conformers found no product of this equation alone that lies more than 0.05 eV below this path's.", "HSE06-D3(BJ)'s exact exchange is on VASP's coarser grid (PRECFOCK = Fast). "], "states": {"about": "All of these are r²SCAN+rVV10's, unless a key names another method. An atom's number is its place in the cell, and a bonded neighbour is any atom within about 1.3 times the sum of the covalent radii, which at a saddle can be a mere contact. Energies count from the surface before the step, with any arriving gas far away. An imaginary wavenumber is from DFT's curvature along a direction that the optimiser's model gave, so its size is roughly a lower limit. A slab's gap and edges are those of the whole thin slab at its k-points, surface states and underside included, so they aren't the material's own. Those points omit Γ, so they can overstate even the slab's gap, and serve only to compare states. Where a molecule has no bound empty level, its LUMO is a state of its box. The dipole is the whole cell's, and is positive where its positive end is on top. Bader's charges are left out where their basins were doubtful, and on a slab with covalent bonds between like atoms, where their signs can mislead. Hirshfeld's are on another scale, and are usually several times smaller. ", "in_order": [{"state": "the surface before the step", "is": "a minimum", "energy_eV": 0.0, "lengths_Å": {"H83–N104": 5.05, "Sn84–O82": 4.19, "O82–H83": 1.01, "Sn84–N104": 2.02}, "bonded_neighbours_Å": {"O82": "H83 1.01, Si56 1.65", "H83": "O82 1.01", "Sn84": "O81 1.98, N95 2.00, N104 2.02, N86 2.07", "N104": "C105 1.45, C103 1.46, Sn84 2.02"}, "hirshfeld_charges_e": {"O82": -0.31, "H83": 0.09, "Sn84": 0.69, "N104": -0.2}, "gap_eV": {"r²SCAN+rVV10": 1.53, "HSE06-D3(BJ)": 1.98}, "band_edges_from_the_vacuum_eV": {"r²SCAN+rVV10": {"highest_filled": -4.22, "lowest_empty": -2.69}, "HSE06-D3(BJ)": {"highest_filled": -4.56, "lowest_empty": -2.59}}, "dipole_e_Å": 0.68}, {"state": "the path's start", "is": "a minimum", "energy_eV": 0.04, "lengths_Å": {"H83–N104": 1.65, "Sn84–O82": 4.11, "O82–H83": 1.02, "Sn84–N104": 2.07}}, {"state": "the saddle", "is": "a saddle", "energy_eV": 0.33, "lengths_Å": {"H83–N104": 1.12, "Sn84–O82": 3.09, "O82–H83": 1.41, "Sn84–N104": 2.14}, "angles_deg": {"O82–H83–N104": 157, "Sn84–N104–H83": 95, "H83–O82–Sn84": 53, "N104–Sn84–O82": 53}, "bonded_neighbours_Å": {"O82": "Si56 1.60", "H83": "N104 1.12", "Sn84": "O81 1.95, N86 2.01, N95 2.02, N104 2.14", "N104": "H83 1.12, C105 1.47, C103 1.47, Sn84 2.14"}, "hirshfeld_charges_e": {"O82": -0.39, "H83": 0.07, "Sn84": 0.73, "N104": -0.08}, "gap_eV": {"r²SCAN+rVV10": 1.47, "HSE06-D3(BJ)": 1.92}, "dipole_e_Å": 0.96}, {"state": "the path's end", "is": "a minimum", "energy_eV": -0.27, "lengths_Å": {"H83–N104": 1.02, "Sn84–O82": 2.09, "O82–H83": 2.13, "Sn84–N104": 2.27}, "bonded_neighbours_Å": {"O82": "Si56 1.64, Sn84 2.09", "H83": "N104 1.02", "Sn84": "O81 1.99, O82 2.09, N86 2.03, N95 2.07, N104 2.27", "N104": "H83 1.02, C105 1.47, C103 1.47, Sn84 2.27"}, "hirshfeld_charges_e": {"O82": -0.37, "H83": 0.12, "Sn84": 0.7, "N104": -0.07}, "gap_eV": {"r²SCAN+rVV10": 1.49, "HSE06-D3(BJ)": 1.94}, "dipole_e_Å": 0.69}, {"state": "the surface after the step", "is": "a minimum", "lengths_Å": {"Sn84–O82": 1.99}, "bonded_neighbours_Å": {"O82": "Si56 1.66, Sn84 1.99", "Sn84": "O81 1.98, O82 1.99, N95 2.02, N86 2.02"}, "hirshfeld_charges_e": {"O82": -0.35, "Sn84": 0.72}, "gap_eV": {"r²SCAN+rVV10": 1.49, "HSE06-D3(BJ)": 1.94}, "band_edges_from_the_vacuum_eV": {"r²SCAN+rVV10": {"highest_filled": -4.34, "lowest_empty": -2.84}, "HSE06-D3(BJ)": {"highest_filled": -4.64, "lowest_empty": -2.7}}, "dipole_e_Å": 0.6}, {"state": "the leaving gas", "is": "a molecule of C₂H₇N", "lengths_Å": {"H83–N104": 1.01}, "bonded_neighbours_Å": {"H83": "N104 1.01", "N104": "H83 1.01, C105 1.45, C103 1.45"}, "hirshfeld_charges_e": {"H83": 0.1, "N104": -0.17}, "homo_lumo_gap_eV": {"r²SCAN+rVV10": 5.13, "HSE06-D3(BJ)": 5.61}}]}, "structures": {"about": "Positions in Å of the reacting groups and the atoms that hold them, with the vacuum along +z. The slab is periodic in its plane, so two bonded atoms may be printed a cell apart. The minima and saddles are r²SCAN+rVV10's.", "the path's start": "Si56 11.43 2.25 14.99; O81 8.08 -0.18 16.46; O82 11.21 2.83 16.51; H83 10.51 2.41 17.12; Sn84 8.73 0.08 18.30; N86 10.33 -0.88 19.05; N95 7.12 -0.26 19.43; C103 8.25 2.91 17.63; N104 9.31 2.06 18.19; C105 9.79 2.61 19.46; H106 7.90 2.49 16.68; H107 8.67 3.91 17.43; H108 7.39 3.03 18.30; H109 10.57 1.97 19.89; H110 8.99 2.73 20.21; H111 10.23 3.60 19.29", "the saddle": "Si56 11.36 2.22 15.05; O81 8.37 -0.08 16.50; O82 10.95 2.58 16.56; H83 9.77 2.77 17.33; Sn84 9.36 0.42 18.10; N86 11.26 -0.15 18.41; N95 8.11 -0.25 19.54; C103 7.62 2.79 17.60; N104 8.99 2.53 18.08; C105 9.27 3.20 19.36; H106 7.51 2.38 16.60; H107 7.45 3.87 17.56; H108 6.88 2.33 18.26; H109 10.32 3.05 19.62; H110 8.63 2.81 20.15; H111 9.10 4.28 19.25", "the path's end": "Si56 11.31 2.14 14.99; O81 8.54 0.20 16.46; O82 10.68 2.41 16.47; H83 9.38 3.72 17.54; Sn84 9.72 1.10 17.79; N86 11.53 0.35 18.32; N95 8.54 0.45 19.36; C103 7.44 3.15 17.88; N104 8.87 3.16 18.22; C105 9.11 3.66 19.58; H106 7.33 2.84 16.84; H107 6.99 4.14 18.01; H108 6.94 2.42 18.53; H109 10.19 3.70 19.78; H110 8.64 2.98 20.29; H111 8.69 4.66 19.71"}, "notes_on_the_results": {"doubts": ["The step draws O81 and O82, which are to hold Sn84, from 4.5 to 3.4 Å apart. Its energies include any strain of that, and may be far lower at a closer pair."]}, "run_times": ["search for the lowest product with the learned potential PET-MAD and D3(BJ), 2 runs (111 to 121 atoms): 589 to 1,281 s each on 16 vCPUs (AMD EPYC).", "first guesses at the step's saddles with the learned potential PET-MAD and D3(BJ), 2 runs (111 to 121 atoms): 541 to 998 s each on 16 vCPUs (AMD EPYC).", "relaxations with a learned potential, and not DFT, 2 runs (101 to 111 atoms): 7 to 79 s each on one shared H100.", "checks of the proposed structures with the learned potential PET-MAD and D3(BJ), 3 runs (111 to 121 atoms): 67 to 246 s each on 8 vCPUs (AMD EPYC, Intel Xeon).", "search for the step's paths with the learned potential PET-MAD and D3(BJ) (111 atoms): 3,402 s on 16 vCPUs (AMD EPYC).", "searches for saddles and their ends with a learned potential, and not DFT, 3 runs (111 atoms): 45 to 121 s each on one shared H100.", "single points of a molecule or a capped cluster in HSE06-D3(BJ), ωB97M-V, r²SCAN+rVV10, in a triple-zeta basis, in PySCF, 5 runs (10 to 24 atoms): 35 to 258 s each on 8 vCPUs (AMD EPYC, Intel Xeon).", "CCSD(T) of a molecule or a capped cluster in a triple-zeta basis, with MP2 in a quadruple-zeta one, in PySCF, 4 runs (14 to 24 atoms): 197 to 1,819 s each on 16 vCPUs (AMD EPYC, Intel Xeon).", "CCSD(T) of a molecule or a capped cluster in a triple-zeta basis, with MP2 in a quadruple-zeta one, in PySCF (10 atoms): 21 s on 8 vCPUs (AMD EPYC)."]}